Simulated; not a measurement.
{"formula": "Y3BiO3", "space_group": "C2/m", "property": "point defect", "of": {"defect": "Bi vacancy"}, "method": {"name": "DD-RSH-CAM supercell at one k-point, with the atoms held where r²SCAN left them after a search in PBEsol, and corrected for its size", "program": "VASP 6.6.1, with our DFT code for the band gap and the permittivities, and pydefect 0.10.1 for the correction", "known_error": "Seven anion vacancies' levels were 0.2 eV from measured ones on average."}, "notes": ["Charges from +3 to +1 were calculated, in a supercell of 70 atoms whose images lie 11.7 Å apart. There, at one mean-value k-point, away from Γ, VASP relaxed five defect structures with PBEsol, and then, with r²SCAN, the best at each charge that the defect held. A relaxation stops, often at its first step in the second functional, once it is predicted to gain under 4 meV more in the first or 8 meV in the second, and that gain is counted. One that runs out of steps may have up to 50 meV left. The size correction (after Kumagai and Oba) uses a static permittivity of 21 to 29 by axis.", "In our tests on nine oxides of Zn, Cd or main-group metals, DD-RSH-CAM's gap was always wider than the measured one, by 0.7 eV on average. So this gap may be too wide, and levels may lie nearer one edge or both than is given."], "caution": "Some of these results are doubtful; see the notes after them.", "values": {"host_band_gap_eV": 0.78, "stable_charges": null, "transition_levels": [{"charges": "+1/0", "above_valence_band_eV": null, "below_conduction_band_eV": null}]}, "structure": {"cell": {"a": 13.114, "b": 3.897, "c": 11.737, "beta": 118.43}, "sites": [["Y", "4i", 0.1221, 0, 0.4403], ["Y", "4i", 0.1291, 0, 0.9038], ["Y", "4i", 0.3459, 0, 0.795], ["Bi", "4i", 0.3815, 0, 0.3197], ["O", "4i", 0.0623, 0, 0.1911], ["O", "4i", 0.3108, 0, 0.5922], ["O", "4i", 0.3374, 0, 0.9857]], "relaxed_in": "r²SCAN", "starting_structure": "a guess, made by putting other elements into another crystal's structure, and relaxing or resizing it with learned potentials"}, "ground_state": {"method": "r²SCAN", "program": "our DFT code", "energy_above_hull_meV_per_atom": 36, "magnetic_order": "none"}, "notes_on_the_results": {"notes": ["VASP then ran DD-RSH-CAM on one of the defect's structures and on the perfect cell, with the atoms held. Those are the states that were stable in r²SCAN or might become so, and the hybrid hasn't tested any other charge. The valence-band top is the perfect cell's highest level, moved by r²SCAN's step from its k-point to the true top, and the gap of 0.8 eV is DD-RSH-CAM's by our DFT code. These values leave out spin–orbit coupling, which hardly changes the ground state's gap. DD-RSH-CAM's share of exact exchange falls from 100% at short range to 11% at long range, which is the inverse of the crystal's electronic permittivity, and is half way between at 0.4 Å.", "The study in r²SCAN has these doubts. A separate search, for the crystal's doping limits, found this defect lower, with a formation energy at the valence-band top of 1.66 eV at a charge of −3. So which charges are stable isn't settled, nor is any level or energy that this undercuts. With the Fermi level at the conduction-band bottom, O on Bi's site and a distant vacancy of O together cost 0.6 eV less, so there this vacancy may turn into such a pair. The hybrid ran only on its structures, so a level beside a charge of +1, 0 and −3 isn't settled here either.", "As the Fermi level rises through the gap, the defect's charge seems to go from +1 to 0. (+1/0) isn't settled: at a charge of 0, not every starting structure settled in the search for a distortion that traps its electron. It isn't known whether the defect can turn negative.", "Counting from the valence-band top, the study from r²SCAN's energies, in HSE06's gap of 0.7 eV, has (+1/0) not settled.", "At a charge of +1, its 8 nearest Y (at first 3.22 to 3.44 Å away) move by under 0.05 Å on average, its 10 nearest O (at first 3.66 to 3.89 Å away) move about 0.05 Å inwards, and its 3 nearest Bi (at first 3.89 Å away) move about 0.15 Å inwards.", "The remaining notes are on the crystal's structure and ground state.", "In r²SCAN, a gap as narrow as this crystal's is often half the real one, or less."]}, "run_times": {"this_property": ["Our DFT code, r²SCAN DFPT permittivity and Born charges with their ground state (14 atoms, 108 k-points, 192-point k-mesh for the density and further k-points of its own for the field's response): 2.8 min on 16 vCPUs (AMD EPYC).", "Our DFT code, RPA@r²SCAN dielectric matrix at one q-point with its ground state (14 atoms, 3 k-points, 1,100 empty bands, 150 eV screening cutoff): 25 s on 16 vCPUs (AMD EPYC).", "Our DFT code, DD-RSH-CAM single point (14 atoms, 81 k-points): 4.5 min on 16 vCPUs (AMD EPYC).", "Our DFT code, DD-RSH-CAM's screened stand-in single point with band energies, 2 runs (14 atoms, 81 k-points): 3.8 min (bands at 1 k-point) and 4.0 min (bands at 3 k-points) on 16 vCPUs (AMD EPYC).", "Our DFT code, r²SCAN single point (14 atoms, 36 k-points): 9 s on 4 vCPUs (AMD EPYC).", "Our DFT code, HSE06 single point with band energies, 2 runs (14 atoms, 81 k-points): 3.1 min (bands at 3 k-points) and 4.1 min (bands at 1 k-point) on 16 vCPUs (AMD EPYC).", "Our DFT code, r²SCAN single point with band energies (14 atoms, 100 k-points, bands at 4 k-points): 19 s on 4 vCPUs (AMD EPYC).", "Our DFT code, r²SCAN DFPT Γ-point phonons, permittivity and Born charges with their ground state (14 atoms, 108 k-points, 192-point k-mesh for the density and further k-points of its own for the field's response): 4.4 min on 16 vCPUs (AMD EPYC).", "pydefect, finite-size charge corrections, 7 runs: 2 s each on 4 vCPUs, summing to 14 s.", "Its runs, timed or not, include those on the perfect crystal, and the semilocal search for the defect's structures."]}}